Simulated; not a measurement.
{"molecule": "Sc(allyl)3", "what": "The cross section and rate for the ionisation of tris(allyl)scandium by electrons, with its polarisability, in the gas", "formula": "C9H15Sc", "ligands": {"allyl": "allyl"}, "about": "Each species is calculated as one molecule in vacuum, in its lowest form found. Molecules are chosen to fill series, and some have never been made.", "series": ["The ions of M(allyl)3, in the gas", "The ions of ScX3, in the gas"], "method": {"structure": "The lowest form found of the neutral, a singlet, from starts that the learned potential OrbMol-v2 proposed. It was relaxed in ωB97X-D3(BJ), in PySCF.", "cross_section": "The binary-encounter-Bethe (BEB) model of Kim and Rudd (Phys. Rev. A 50, 3954), a formula with no fitted constant, on the binding and kinetic energies of Hartree–Fock orbitals from PySCF 2.15.1. Those are in def2-TZVP. The level with the largest share (97%) of the orbital that ωB97X-D3(BJ)'s ion lacks is moved to ωB97M-V's vertical ionisation energy, as is any that lies above that, and the others keep Hartree–Fock's energies, which are often too deep. The rates depend strongly on those levels, so they're rougher than the peak. It's the total over all the ions that a collision gives, but leaves out excitation followed by autoionisation. Orbitals of like energies are listed together. Atoms beyond Ne have that basis uncontracted, and SBKJC core potentials, after Huo and Kim (Chem. Phys. Lett. 319, 576). Ionisation from those cores is left out.", "on_G₀W₀'s_levels": "The same sum, on ωB97X-D3(BJ)'s orbitals in that basis, with their binding energies from PySCF's G₀W₀ (density-fitted, by analytic continuation), and with no level moved. Each estimates a band of the photoelectron spectrum, without spin–orbit coupling, though beyond about 20 eV a real band often breaks up into satellites. Levels that DFT puts deeper than 40 eV only keep DFT's energies, and are marked so. A level's make-up is Löwdin's, in the free atoms' orbitals.", "dipole_and_polarisability": "ωB97M-V without its VV10 term, in PySCF, with all electrons in x2c-TZVPPall and diffuse functions. The polarisability is the electronic part alone, from the dipole in small static fields."}, "checks_against_measurements": ["On 1 measured peak cross section of a transition metal's compound, BEB on Hartree–Fock's levels is off by 0.30 Å² (2.0%), but that is too few to judge. BEB on G₀W₀'s levels is off by 9.7%.", "The rates, and the cross sections away from the peak, aren't checked.", "On 23 measured first photoelectron bands of transition metals' compounds (mostly closed shells), G₀W₀ is off by a mean of 0.25 eV (2.6%) and at most 0.7 eV, which passes the limit of 5% that was set beforehand. Their deeper levels aren't checked.", "On 16 measured polarisabilities (of hydrides, halides, three metallocenes and OsO4), ωB97M-V is off by a mean of 0.31 Å³ (3.6%), which passes the limit of 6% that was set beforehand, as do its trends. It had no case like this one, so this counts as unchecked."], "vertical_ionisation_energy_eV": {"ωB97M-V": 7.62, "PBE0-D3(BJ)": 7.26, "r²SCAN-D4": 7.1, "B2GP-PLYP-D3(BJ)": 7.52}, "Hartree–Fock_orbitals_[binding_eV,kinetic_eV,electrons]": [[8.0, 28.2, 2, "moved to the ionisation energy"], [8.1, 32.9, 2], [8.4, 32.0, 2], [11.7, 30.1, 2], [11.9, 29.9, 2], [13.2, 25.3, 2], [13.9, 29.2, 4], [14.4, 30.7, 8], [16.0, 31.4, 6], [17.6, 27.4, 6], [20.6, 31.6, 6], [24.8, 37.8, 6], [29.3, 39.8, 6], [43.5, 56.6, 6], [71.1, 32.5, 2], [305.4, 435.9, 18]], "BEB_cross_section_Å²": {"8 eV": 0.102, "10 eV": 1.4, "12 eV": 2.74, "15 eV": 5.27, "20 eV": 10.6, "30 eV": 18.4, "50 eV": 24.8, "70 eV": 26.0, "100 eV": 25.1, "200 eV": 19.8, "500 eV": 11.5, "1000 eV": 6.96}, "its_peak": {"eV": 72, "Å²": 26.0}, "BEB_rate_coefficient_for_Maxwellian_electrons_m³_per_s": {"kT = 2 eV": {"value": 1.5e-15, "with_the_methods'_highest_and_lowest_ionisation_energies": [1.5e-15, 1.8e-15]}, "kT = 3 eV": {"value": 8.6e-15, "with_the_methods'_highest_and_lowest_ionisation_energies": [8.6e-15, 9.6e-15]}, "kT = 5 eV": {"value": 4.4e-14, "with_the_methods'_highest_and_lowest_ionisation_energies": [4.4e-14, 4.6e-14]}, "kT = 10 eV": {"value": 2e-13, "with_the_methods'_highest_and_lowest_ionisation_energies": [2e-13, 2e-13]}}, "on_G₀W₀'s_levels": {"G₀W₀_levels_[binding_eV,kinetic_eV,electrons,make-up]": [[7.7, 29.7, 2, "96% C 2p"], [7.8, 36.9, 2, "75% C 2p, 20% Sc 3d"], [8.0, 35.8, 2, "74% C 2p, 21% Sc 3d"], [11.0, 31.8, 4, "86% C 2p"], [12.2, 27.6, 2, "76% C 2p"], [12.8, 29.7, 4, "62% C 2p, 34% H 1s"], [13.2, 31.7, 8, "64% C 2p, 32% H 1s"], [14.6, 31.5, 6, "70% C 2p, 25% H 1s"], [16.1, 28.0, 6, "63% C 2p, 28% H 1s"], [18.4, 32.2, 6, "38% C 2p, 33% H 1s"], [21.4, 38.7, 6, "47% C 2s, 25% C 2p"], [24.9, 40.6, 6, "66% C 2s"], [37.5, 55.9, 6, "97% Sc 3p"], [60.9, 32.1, 2, "96% Sc 3s", "DFT's"], [279.5, 435.4, 18, "99% C 1s", "DFT's"]], "BEB_cross_section_Å²": {"8 eV": 0.133, "10 eV": 1.54, "12 eV": 3.06, "15 eV": 6.36, "20 eV": 12.7, "30 eV": 21.6, "50 eV": 28.3, "70 eV": 29.5, "100 eV": 28.3, "200 eV": 22.0, "500 eV": 12.8, "1000 eV": 7.7}, "its_peak": {"eV": 70, "Å²": 29.5}, "BEB_rate_coefficient_for_Maxwellian_electrons_m³_per_s": {"kT = 2 eV": 1.8e-15, "kT = 3 eV": 1e-14, "kT = 5 eV": 5.1e-14, "kT = 10 eV": 2.3e-13}, "agreement": "Its first level, at 7.65 eV, is within 1% of ωB97M-V's vertical ionisation energy. Its peak is 13% above that on Hartree–Fock's levels, and its rate at kT = 3 eV is 17% above theirs."}, "in_ωB97M-V": {"dipole_moment_D": 0.31, "mean_polarisability_Å³": 21.7}, "atoms_in_ωB97X-D3(BJ)_Å": "Sc 0.000 0.000 0.000; C 2.017 -0.243 -1.154; C 2.260 -0.892 0.074; C 2.017 -0.315 1.312; H 2.164 -0.782 -2.093; H 2.188 0.843 -1.205; H 2.378 -1.984 0.047; H 2.030 0.779 1.420; H 2.104 -0.892 2.235; C -1.528 -0.762 1.633; C -0.968 -1.930 1.101; C -0.880 -2.185 -0.269; H -1.483 -0.561 2.705; H -2.351 -0.280 1.086; H -0.329 -2.528 1.764; H -1.629 -1.741 -0.944; H -0.349 -3.059 -0.649; C -1.276 1.250 -1.577; C -1.331 2.008 -0.403; C -0.211 2.351 0.361; H -2.192 0.946 -2.088; H -0.370 1.294 -2.201; H -2.312 2.104 0.082; H 0.749 2.505 -0.153; H -0.326 2.864 1.318", "run_times": ["ωB97X-D3(BJ) relaxations of a neutral species, with its vibrations, and its single points in four functionals and with spin–orbit coupling, and its ions at that structure, its Hartree–Fock orbitals and its dipole in small fields, in PySCF (25 atoms): 1,022 s on 16 vCPUs (Intel Xeon).", "ωB97X-D3(BJ) single points of a neutral and its cation, with the neutral's Hartree–Fock orbitals and G0W0 levels, in PySCF (25 atoms): 196 s on 16 vCPUs (AMD EPYC)."]}